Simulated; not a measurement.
{"formula": "CaPdF5", "space_group": "C2/c", "property": "magnetic ground state among collinear orders", "method": {"name": "r²SCAN", "program": "dft", "known_error": "On insulators without a U in our tests, it told rightly whether a magnet has a net moment or is an antiferromagnet in 124 of 135, missed measured ordered moments by 0.4 μB on average, and gave an order to 9 of 22 that really have none. Its competing phases and elements may have used any of our builds. Put on one zero, their energies agreed within 0.13 meV per atom in nine of ten, but about one magnetic run in fifty ended in another state."}, "notes": ["The moments are spins alone, and a site's is that within a sphere whose radius is about 0.4 of its atom's shortest bond."], "caution": "Some of these results are doubtful; see the notes after them.", "values": {"magnetic_order": "antiferromagnetic", "kind_of_order_is_decided_in_this_method": true, "net_moment_μB_per_formula_unit": 0.0, "site_moments_μB": {"Pd": [0.52, -0.52]}, "list_of_orders": [{"order": "the ground state's order (spins opposed in all of the Pd–Pd pairs at 4.06 Å and half at 5.61 Å)", "energy_meV_per_magnetic_atom": -141}, {"order": "spins opposed in half of the Pd–Pd pairs at 4.06 Å and 1/4 at 5.61 Å", "energy_meV_per_magnetic_atom": -80}, {"order": "parallel spins (0.6 μB on Pd)", "energy_meV_per_magnetic_atom": 0}, {"order": "spins opposed in none of the Pd–Pd pairs at 4.06 Å and all at 5.61 Å (0.6 μB on Pd)", "energy_meV_per_magnetic_atom": 0.0}]}, "structure": {"cell": {"a": 9.207, "b": 6.43, "c": 8.121, "beta": 116.32}, "sites": [["Ca", "4e", 0, 0.4574, 0.25], ["Pd", "4a", 0, 0, 0], ["F", "4e", 0, 0.0973, 0.25], ["F", "8f", 0.0081, 0.3055, -0.028], ["F", "8f", 0.2338, 0.0145, 0.6202]], "relaxed_in": "r²SCAN", "starting_structure": "a calculated one from the Open Quantum Materials Database"}, "ground_state": {"method": "r²SCAN", "program": "dft", "energy_above_hull_meV_per_atom": 23}, "notes_on_the_results": {"notes": ["By their coarse meshes of k-points, the list's energies can be several meV off.", "The crystal's relaxation moved far from the starting structure.", "Spins are opposed in all of the Pd–Pd pairs at 4.06 Å and in half at 5.61 Å. The spins form alternating (001) layers, 3.6 Å apart. The pairs that F bridges at over 140° are Pd–F–Pd at 4.06 Å (146°), all opposed.", "This is the lowest state found from 22 collinear starts. The list's distances and energies, per Pd, are from rougher runs with fewer k-points, on one structure close to the final one. With the full k-points, and relaxed only where that promised a gain, this state lies 104 meV per Pd below parallel spins. The list leaves out further states, from +0.2 up.", "Without a U, the gap in r²SCAN of a compound with moments on an open d shell can be several times too narrow."]}}